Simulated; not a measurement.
{"formula": "Pb2CrF6", "space_group": "P-1", "property": "relaxed structure and formation energy", "method": {"name": "r²SCAN+U (U = 1 eV on Cr)", "program": "dft", "known_error": "On oxides and halides with a U in our tests, it missed measured formation enthalpies by 0.03 eV per atom and volumes by 1% on average. Its competing phases and elements may have used any of our builds. Put on one zero, their energies agreed within 0.13 meV per atom in nine of ten, but about one magnetic run in fifty ended in another state."}, "notes": ["A learned potential took the relaxation's first steps, and DFT finished it. No distortion of lower symmetry was looked for, except any that an order of spins or orbitals brings, so the crystal may be unstable against one.", "The values with spin–orbit coupling rest on a further run, with no atom moved and the spins started along c. All the others leave it out. In our tests on four compounds of Pb, formation energies lay 0.12 eV per atom below measured enthalpies on average without the coupling, and 0.03 below with it.", "The hull is built from a list of measured and predicted phases of these elements, in the same method. Most of those were relaxed by a learned potential and then loosely by DFT, which in a few left the potential's cell as it was.", "The energies of the metals with a U, and of O₂, F₂ and Cl₂, each have a shift that is fitted to measured formation enthalpies.", "In our tests on fluorides of Cr and Co, the method favoured the metal's higher valence by about 0.2 eV per metal atom, which bears on the energy above the hull.", "A label such as F1 counts that element's sites, in the structure's order.", "The formation energy is relative to fcc Pb, Cr's fitted energy and F₂'s fitted energy.", "Our list of phases has no other structure of this formula, so none was compared.", "Its gap is called direct or indirect in the zone of the magnetic cell, which is twice as large as the crystal's primitive cell and folds its bands.", "In our tests on five chlorides and bromides, the gap in r²SCAN with a U was up to 1.5 eV too narrow. We have tested no fluoride, whose gap may be several eV too narrow.", "With spin–orbit coupling a gap in r²SCAN+U is usually too narrow, so it needn't be nearer the real one than the gap without.", "r²SCAN+U can choose the wrong magnetic order, or give one to a crystal that really has none."], "caution": "Some of these results are doubtful; see the notes after them.", "values": {"formation_energy_eV_per_atom": -2.612, "energy_above_hull_meV_per_atom": 55, "band_gap_eV": 2.6, "gap_is_direct": false, "least_direct_gap_eV": 2.65, "density_g_per_cm3": 7.35, "volume_Å3_per_atom": 14.56, "magnetic_order": "antiferromagnetic", "kind_of_order_is_decided_in_this_method": true, "net_moment_μB_per_formula_unit": 0.0, "formation_energy_with_spin_orbit_eV_per_atom": -2.526, "band_gap_with_spin_orbit_eV": 2.28, "dimensions_of_bonding": 3, "is_polar": false, "nearest_neighbours_Å": {"Cr–F": 1.98, "Pb–F": 2.4}, "neighbours": {"Pb": "9 F at 2.40 to 2.77 Å", "Cr": "6 F (2 at 1.98, 2 at 1.99 and 2 at 2.61 Å)", "F1": "1 Cr at 1.98 Å and 3 Pb (1 at 2.70, 1 at 2.71 and 1 at 2.75 Å)", "F2": "1 Cr at 1.99 Å and 3 Pb (1 at 2.54, 1 at 2.72 and 1 at 2.77 Å)", "F3": "3 Pb (1 at 2.40, 1 at 2.47 and 1 at 2.50 Å) and 1 Cr at 2.61 Å"}, "shortest_distances_of_other_pairs_Å": {"Pb–Cr": 3.63, "Pb–Pb": 3.9}, "lowest_mixture_of_other_formulas": [{"formula": "Pb5Cr3F19", "space_group": "I4cm", "share_of_atoms": 0.9, "formation_energy_eV_per_atom": -2.813}, {"formula": "Pb", "share_of_atoms": 0.056}, {"formula": "CrF3", "space_group": "R-3c", "share_of_atoms": 0.044, "formation_energy_eV_per_atom": -3.044, "structure_is_from": "the Materials Project"}], "energy_above_that_mixture_meV_per_atom": 55}, "structure": {"cell": {"a": 4.022, "b": 5.876, "c": 6.197, "alpha": 116.44, "beta": 91.97, "gamma": 90.02}, "sites": [["Pb", "2i", 0.2633, 0.3339, 0.6615], ["Cr", "1a", 0, 0, 0], ["F", "2i", 0.2149, 0.3369, 0.0975], ["F", "2i", 0.2255, 0.9383, 0.2601], ["F", "2i", 0.2458, 0.7, 0.5861]], "relaxed_in": "r²SCAN+U (U = 1 eV on Cr)", "before_relaxation": {"source": "a calculated one from the Alexandria database", "space_group": "P-1", "cell": {"a": 4.083, "b": 6.02, "c": 6.236, "alpha": 116.7, "beta": 91.24, "gamma": 90.05}, "sites": [["Pb", "2i", 0.2598, 0.3333, 0.6601], ["Cr", "1a", 0, 0, 0], ["F", "2i", 0.2181, 0.3353, 0.0898], ["F", "2i", 0.2278, 0.9381, 0.2634], ["F", "2i", 0.2439, 0.7011, 0.5922]]}}, "notes_on_the_results": {"notes": ["Through its 9 F, Pb shares faces with 2 Pb, edges with 6 Pb and 3 Cr, and corners with 3 Cr. Through its 6 F, Cr shares edges with 6 Pb, and corners with 6 Pb.", "Occupations of the d shells' natural orbitals, out of 1 for each spin, with U = 1 eV on Cr: Cr, majority 0.99 × 2, 0.98, 0.93, 0.19 and minority 0.14, 0.06, 0.05, 0.04, 0.03.", "The electrons with a U may settle in several states, and this is the lowest that a search found in this cell."]}, "run_times": {"relaxation_and_ground_state": ["The learned potential PET-OMat, first guess at the structure, which DFT may not use (9 atoms): 11 s on 4 vCPUs (AMD EPYC).", "r²SCAN+U single point, 15 runs (spin-polarised): from 11 s (9 atoms, 48 k-points, light settings) to 24 s (9 atoms, 72 k-points) on 4 vCPUs (Intel Xeon), summing to 4.2 min.", "r²SCAN+U search for the lowest filling of the orbitals, 2 runs (spin-polarised, light settings): 10 s (9 atoms, 24 k-points) and 12 s (18 atoms, 12 k-points) on 4 vCPUs (Intel Xeon).", "r²SCAN+U relaxation, 4 runs (spin-polarised): from 9 s (9 atoms, 300 k-points, 2 steps) to 31 s (18 atoms, 150 k-points, 3 steps) on 16 vCPUs, summing to 93 s.", "r²SCAN+U single point with band energies, 4 runs (18 atoms, spin-polarised): from 16 s (3×3×3 k-mesh, bands at 12 k-points) to 54 s (150 k-points, bands at 156 k-points) on 16 vCPUs (Intel Xeon), summing to 2.1 min.", "r²SCAN+U+SOC single point with band energies, 2 runs (18 atoms, 3×3×3 k-mesh): 31 s (bands at 12 k-points) and 54 s (with a search for the band edges over many further k-points) on 16 vCPUs (Intel Xeon).", "Together these used 1.7 vCPU-hours."]}}